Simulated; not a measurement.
{"formula": "CsFeMo2O8", "space_group": "P-3m1", "property": "electronic permittivity and Born charges", "method": {"name": "HSE06 perturbation theory, with the ions held, on the structure from r²SCAN+U (U = 2.5 eV on Fe and 2.7 eV on Mo), in its magnetic order and averaged over that order's domains", "program": "dft", "known_error": "In our tests of HSE06 on 15 magnetic insulators, beside four in which it gave no value or didn't finish, the electronic permittivity was typically 6% from the measured one, and no crystal's mean error was much over 10%, except in two compounds of Eu, whose values were 20 and 51% too high."}, "notes": ["The indices and the reflectance, at normal incidence, hold well below the gap and above the vibrations, and the polarisability is by Clausius and Mossotti's relation. A single permittivity is a mean over directions, and the single index and the reflectance follow from the mean electronic permittivity. The principal indices are listed lowest first, and the birefringence is their spread.", "Tensors have x along a and y in the plane of a and b, and a Born tensor is that of the atom at its site's listed position, with a row for each direction of the field. An element's sites are numbered in the structure's order.", "The remaining notes are on the crystal's structure and ground state.", "In our tests on oxides, the gap in r²SCAN with a U missed measured ones by 0.5 eV on average, and was about as often too wide as too narrow.", "r²SCAN+U can choose the wrong magnetic order, or give one to a crystal that really has none."], "caution": "Some of these results are doubtful; see the notes after them.", "values": {"electronic_permittivity": 3.15, "refractive_index": 1.78, "principal_refractive_indices": [1.705, 1.81, 1.81], "birefringence": 0.105, "reflectance_below_the_gap": 0.078, "electronic_polarisability_Å3_per_formula_unit": 22.7, "electronic_permittivity_tensor": [[3.28, 0, 0], [0, 3.28, 0], [0, 0, 2.91]], "born_charges_e": [{"site": "Cs", "mean": 1.36, "tensor": [[1.29, 0, 0], [0, 1.29, 0], [0, 0, 1.51]]}, {"site": "Fe", "mean": 5.26, "tensor": [[5.81, 0, 0], [0, 5.81, 0], [0, 0, 4.16]]}, {"site": "Mo", "mean": 4.36, "tensor": [[4.67, 0, 0], [0, 4.67, 0], [0, 0, 3.74]]}, {"site": "O1", "mean": -1.35, "tensor": [[-0.68, 0, 0], [0, -0.68, 0], [0, 0, -2.69]]}, {"site": "O2", "mean": -2.11, "tensor": [[-3.36, 1.46, 1.21], [1.46, -1.67, -0.7], [0.93, -0.54, -1.3]]}]}, "structure": {"cell": {"a": 5.726, "c": 8.026}, "sites": [["Cs", "1a", 0, 0, 0], ["Fe", "1b", 0, 0, 0.5], ["Mo", "2d", "1/3", "2/3", 0.2856], ["O", "2d", "1/3", "2/3", 0.0708], ["O", "6i", 0.1626, 0.8374, 0.3535]], "relaxed_in": "r²SCAN+U (U = 2.5 eV on Fe and 2.7 eV on Mo)", "starting_structure": "a calculated one from the Materials Project"}, "ground_state": {"method": "r²SCAN+U", "program": "dft", "energy_above_hull_meV_per_atom": 0, "magnetic_order": "antiferromagnetic", "kind_of_order_is_decided_in_this_method": false}, "notes_on_the_results": {"notes": ["The structure's stability wasn't tested in HSE06. In r²SCAN+U a vibration at Γ is imaginary, at 41i cm⁻¹.", "The remaining notes are on the crystal's structure and ground state.", "The magnetic order is undecided, since the lowest states are too close to rank with confidence.", "The gap depends on the order: in r²SCAN+U and on the same k-points, another state, with a net moment of 5.0 μB per formula unit, has a gap that is 0.20 eV narrower."]}, "run_times": {"this_property": ["HSE06 single point (24 atoms, 12 k-points, spin-polarised): 78 s on 16 vCPUs (Intel Xeon).", "HSE06 DFPT permittivity and Born charges with their ground state (24 atoms, 12 k-points, further k-points of its own for the field's response, spin-polarised): 8.2 min on 32 vCPUs (Intel Xeon).", "Together these used 4.7 vCPU-hours."]}}